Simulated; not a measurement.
{"formula": "NbIrCuIn", "space_group": "F-43m", "property": "elastic stiffness", "method": {"name": "r²SCAN, from the stresses under strains of about 1% with the atoms relaxed, at 0 K", "program": "dft", "known_error": "In our tests of r²SCAN on semiconductors and insulators without moments, the bulk modulus was typically 6% from the measured one (167 crystals), and the shear modulus 4%, mostly too high (57). The strained cells have tetrahedra with Blöchl's correction."}, "notes": ["The constants are the independent ones, in Voigt's notation.", "The first three moduli are a polycrystal's, as Hill's means of Reuss's and Voigt's bounds, and they give the sound speeds and the Debye temperature. The hydrostatic bulk modulus is a single crystal's, in the limit of zero pressure. The minimum conductivity is Cahill's estimate of what vibrations alone would carry in the same solid fully disordered, at high temperature, and isn't the crystal's.", "An elastically stable crystal can still have unstable vibrations.", "The values leave out spin–orbit coupling.", "The remaining notes are on the crystal's structure and ground state.", "In an intermetallic compound, boride, carbide or silicide of a transition metal, the gap in r²SCAN can be too wide as well as too narrow."], "caution": "Some of these results are doubtful; see the notes after them.", "structure": {"cell": {"a": 6.345}, "sites": [["Nb", "4a", 0, 0, 0], ["Ir", "4c", 0.25, 0.25, 0.25], ["Cu", "4d", 0.75, 0.75, 0.75], ["In", "4b", 0.5, 0.5, 0.5]], "relaxed_in": "r²SCAN", "starting_structure": "a calculated one from the Open Quantum Materials Database"}, "values": {"bulk_modulus_GPa": 197, "shear_modulus_GPa": 31.2, "young_modulus_GPa": 88.8, "poisson_ratio": 0.42, "elastically_stable": true, "elastic_constants_GPa": {"C11": 202, "C12": 194, "C44": 85.7}, "density_g_per_cm3": 12.0, "hydrostatic_bulk_modulus_GPa": 197, "bulk_modulus_bounds_GPa": [197, 197], "shear_modulus_bounds_GPa": [9.3, 53.0], "universal_anisotropy_index": 24, "bulk_over_shear_modulus": 6.31, "young_moduli_along_x_y_z_GPa": [11.9, 11.9, 11.9], "linear_compressibilities_along_x_y_z_per_TPa": [1.7, 1.7, 1.7], "longitudinal_sound_speed_km_per_s": 4.45, "transverse_sound_speed_km_per_s": 1.61, "mean_sound_speed_km_per_s": 1.83, "debye_temperature_K": 216, "minimum_lattice_thermal_conductivity_W_per_m_K": 0.67}, "ground_state": {"method": "r²SCAN", "program": "dft", "energy_above_hull_meV_per_atom": 56, "magnetic_order": "none"}, "notes_on_the_results": {"notes": ["The crystal is so anisotropic that its polycrystal's shear modulus, and what follows from that, is only a rough guide."]}, "run_times": {"this_property": ["r²SCAN relaxation in a fixed cell for the elastic constants, 2 runs (4 atoms, 17×17×17 k-mesh, 4 steps): 24 to 28 s each on 16 vCPUs (Intel Xeon)."]}}